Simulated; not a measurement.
{"formula": "AgMg2InSe4", "space_group": "I-42m", "property": "point defect", "of": {"defect": "Ag on Mg's site"}, "method": {"name": "r²SCAN+rVV10 supercell at one k-point, searched from several starting structures in PBEsol, corrected for its size, and set against HSE06's band edges", "program": "VASP 6.6.1, with our DFT code for the band edges and the permittivity, and pydefect 0.10.1 for the correction", "known_error": "This sort of defect wasn't checked systematically, but donors' levels deeper than 0.1 eV were 0.4 eV from measured ones on average, and anion vacancies' 0.6 eV, and localised holes were up to 0.8 eV too deep; formation energies were 0.5 eV off for Schottky and Frenkel pairs, nearly all in halides, and a like calculation of neutral oxygen vacancies was 0.8 eV off."}, "notes": ["Charges from +3 to −3 were calculated, in a supercell of 48 atoms whose images lie 11.2 Å apart. There, at one mean-value k-point, away from Γ, VASP relaxed 18 defect structures with PBEsol, and then, with r²SCAN+rVV10, the best at each charge that the defect held. A relaxation stops, often at its first step in the second functional, once it is predicted to gain under 4 meV more in the first or 8 meV in the second, and that gain is counted. One that runs out of steps may have up to 50 meV left. The size correction (after Kumagai and Oba) uses a static permittivity of 8.0 to 8.3 by axis.", "Where Ag has a partly filled d or f shell, its levels are less sure, since r²SCAN misplaces such a shell.", "Only the nearest neighbours are listed, so longer bonds may be left out.", "The remaining notes are on the crystal's structure and ground state.", "r²SCAN+rVV10 puts Cu's and Ag's filled d levels too high, so such a compound's gap is typically 0.6 to 1.1 eV too narrow, and can close."], "caution": "Some of these results are doubtful; see the notes after them.", "values": {"host_band_gap_eV": 2.21, "stable_charges": null, "transition_levels": [{"charges": "+1/0", "above_valence_band_eV": null, "below_conduction_band_eV": null}, {"charges": "0/-1", "above_valence_band_eV": 0.94, "below_conduction_band_eV": 1.28, "kind": "hole localised at the defect"}], "formation_energy_with_fermi_level_at_valence_band_top_eV": {"+1": null, "0": 0.66, "-1": 1.6}, "formation_energy_with_fermi_level_in_mid_gap_eV": 0.49, "growth_for_these_energies": {"favours_the_defect": "most", "chemical_potentials_from_elements_at_0_K_eV": {"Ag": -0.15, "Mg": -2.88}, "in_equilibrium_with": ["the phases into which the crystal would decompose, in its place", "solid AgInSe₂ from the Materials Project", "solid Ag₂Se from the Materials Project", "solid MgSe₂ from the Materials Project"]}, "opposite_growth": {"chemical_potentials_from_elements_at_0_K_eV": {"Ag": 0.0, "Mg": -2.41}, "in_equilibrium_with": ["the phases into which the crystal would decompose, in its place", "elemental Ag", "solid MgSe from the Materials Project", "solid MgIn₂Se₄ from the Materials Project"], "adds_to_formation_energy_eV": 0.32}, "unpaired_electrons": {"+1": 0, "0": 1, "-1": 0}}, "structure": {"cell": {"a": 6.051, "c": 11.708}, "sites": [["Ag", "2a", 0, 0, 0], ["Mg", "4d", 0, 0.5, 0.25], ["In", "2b", 0, 0, 0.5], ["Se", "8i", 0.2457, 0.2457, 0.371]], "relaxed_in": "r²SCAN+rVV10", "starting_structure": "a calculated one from the Alexandria database"}, "ground_state": {"method": "r²SCAN+rVV10", "program": "our DFT code", "energy_above_hull_meV_per_atom": 17, "magnetic_order": "none"}, "notes_on_the_results": {"notes": ["Aligned by the mean electrostatic potential, HSE06's valence-band top lies 0.37 eV below r²SCAN+rVV10's, and its conduction-band bottom 0.17 eV above r²SCAN+rVV10's, whose gap is 1.67 eV with the supercell's settings. Unless it is said below, a deep level stays put while those edges move, so its depth changes by that edge's shift.", "The level (+1/0) isn't settled, since if the localised hole comes out too deep, it comes out too near the valence band. At the level (0/−1) the hole is localised on and around one Ag (one with 4 Se neighbours). Its energy is taken from the orbital that it empties, in the distorted cell with that orbital filled, since r²SCAN would spread it out, and moves with the valence-band top from r²SCAN to HSE06. In our tests holes that spread this far over their neighbours came out 0.2 to 0.3 eV too deep in a cell of the usual size.", "At a charge of −1, it has 4 Se at 2.63 Å, where Mg had 4 Se at 2.57 Å. At a charge of +1, it has 4 Se at 2.60 Å, where Mg had 4 Se at 2.57 Å. At a charge of 0 the defect has the localised hole. 26% of its orbital is on one Ag, with 39% in all on four Se nearby. The Ag's 4 bonds to Se, of 2.63 Å, shorten by 0.03 Å.", "These energies put the crystal 17 meV per atom above its competing phases of other formulas, which is within the functional's error, so it is taken as level with them, which narrows the chemical potentials' range or fixes them.", "The following capture's numbers are only for information, and aren't settled, since the carrier is loosely trapped, and in GaN such a one's emission came out 0.8 eV too low. At a charge of 0 the defect can capture an electron from the conduction-band bottom, which frees 1.28 eV. The atoms then move, by 2.3 amu^½ Å in mass-weighted distance, and give 0.17 eV to phonons, so the emission peaks at 1.11 eV. Of that relaxation, 0.09 eV is the correction for the cell's size, mostly for the ions' polarisation beyond it. The motion and its forces are only those within the cell. They relax too little within the cell for the phonons' energy to be told from noise, but by a classical estimate the band is 0.22 eV wide at half its height at 300 K. As it came, that energy is 25 meV, for a Huang–Rhys factor of 6.7, which is only for information. The two states' parabolas cross 1.8 eV up, which is the classical barrier to capture without light. Any error in HSE06's gap passes into these energies.", "This method gives each carrier all of its band edge's move from r²SCAN to HSE06, or none of it, though a carrier may really take a part. Carriers that several atoms near the defect share are given none, which may leave the calculated state too low at a charge of +2 and +1. Carriers in a wide orbital are given all of it, which raises the calculated state by 1.5 eV at a charge of +3 and 0.7 eV at +2, and may be too much. So the energy at a charge of +3, +2 or +1 turns on that, and isn't settled. That leaves the list of stable charges and the level (+1/0) unsettled.", "These numbers aren't settled, and are only for information. The charges that came out stable are +1, 0 and −1. With the Fermi level at the valence-band top, the formation energy came out at 2.33 eV at a charge of +3, 1.19 eV at +2 and 0.43 eV at +1. Counted from the valence-band top, the runs put the level (+1/0) at 0.23 eV.", "With the Fermi level less than 0.61 eV below the conduction-band bottom its energy is below zero, so it would form until it had pushed the Fermi level back."]}, "run_times": {"this_property": ["Our DFT code, r²SCAN single point, 2 runs (8 atoms): 8 s (75 k-points) and 13 s (200 k-points) on 4 vCPUs (AMD EPYC).", "Our DFT code, r²SCAN single point with band energies, 3 runs (8 atoms): from 8 s (75 k-points, bands at 3 k-points) to 15 s (75 k-points, bands at 49 k-points) on 4 vCPUs (AMD EPYC), summing to 34 s.", "Our DFT code, HSE06 single point (8 atoms, 75 k-points): 34 s on 16 vCPUs (AMD EPYC).", "Our DFT code, r²SCAN DFPT Γ-point phonons, permittivity and Born charges with their ground state (8 atoms, 75 k-points, further k-points of its own for the field's response): 42 s on 16 vCPUs (AMD EPYC).", "pydefect, finite-size charge corrections, 24 runs: 2 to 4 s each on 4 vCPUs, summing to 68 s.", "Its runs, timed or not, include those on the perfect crystal, and any on an element, but not those behind its hull of competing phases."]}}